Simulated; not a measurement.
{"formula": "Ti5RhGa6", "space_group": "Immm", "property": "Bader charges", "method": {"name": "r²SCAN, with Bader's analysis of the density", "program": "our DFT code", "known_error": "In our tests on over 100 crystals, our DFT code's and VASP's mean charges of an element differed by 0.01 e in the median, and by about 0.3 e at most, in perchlorates, where our DFT code's match a calculation with all the electrons."}, "notes": ["Sites are numbered by element in the order of the structure's list, and are given only where an element's atoms differ by 0.05 e or more.", "A Bader charge is not an oxidation state: in a salt it's usually smaller, and in an alloy it also counts how the atoms share the space.", "Our own script averages the atoms' charges, and gives any maximum of the density on a bond between two like atoms of a non-metal or metalloid to those atoms.", "Electrons between the atoms, as in an electride, count as an atom's unless the density has a maximum there."], "structure": {"cell": {"a": 3.951, "b": 7.684, "c": 12.027}, "sites": [["Ti", "2a", 0, 0, 0], ["Ti", "4i", 0, 0, 0.3323], ["Ti", "4j", 0.5, 0, 0.1613], ["Rh", "2d", 0.5, 0, 0.5], ["Ga", "4h", 0, 0.2414, 0.5], ["Ga", "8l", 0, 0.2546, 0.1665]], "relaxed_in": "r²SCAN", "starting_structure": "a calculated one from the Alexandria database"}, "values": {"mean_charges_e": {"Ti": 1.01, "Rh": -0.96, "Ga": -0.69}, "charges_of_unlike_sites_e": {"Ti1": 0.9, "Ti2": 1.15, "Ti3": 0.93, "Ga1": -0.56, "Ga2": -0.75}, "mean_basin_volumes_Å3": {"Ti": 11.6, "Rh": 18.9, "Ga": 17.6}}, "ground_state": {"method": "r²SCAN", "program": "our DFT code", "energy_above_hull_meV_per_atom": 94, "magnetic_order": "none"}, "run_times": {"this_property": ["Our DFT code, r²SCAN single point with Bader charges (12 atoms, 540 k-points): 21 s on 16 vCPUs (Intel Xeon)."]}}